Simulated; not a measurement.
{"formula": "C8H10BrN3O2", "space_group": "Cc", "property": "band gap under pressure", "method": {"name": "r²SCAN+rVV10, from cells of slightly less and more volume with the shape and atoms relaxed, at 0 K", "program": "dft", "known_error": "In our tests of r²SCAN on nine mostly stiff crystals without moments, the gap's dE/d ln V was on average 1.0 eV from the measured one and its dE/dP 7 meV per GPa, though a soft crystal's error per GPa can be many times that."}, "notes": ["Its molecules, chains or layers are only weakly bound to one another, so the modulus, and any slope per GPa, is rough.", "The remaining notes are on the crystal's structure and ground state.", "In a crystal of molecules, the gap in r²SCAN+rVV10 was typically 35 to 45% narrower than by G₀W₀ in our tests."], "caution": "Some of these results are doubtful; see the notes after them.", "values": {"gap_slope_with_pressure_meV_per_GPa": -28.0, "gap_slope_with_log_volume_eV": 0.48, "least_direct_gap_slope_with_log_volume_eV": 0.19, "hydrostatic_bulk_modulus_GPa": 17.1}, "structure": {"cell": {"a": 5.008, "b": 28.739, "c": 6.796, "beta": 110.17}, "sites": [["C", "4a", 0, 0.0145, 0], ["C", "4a", 0.0194, 0.1913, 0.9955], ["C", "4a", 0.1848, 0.1726, 0.8871], ["C", "4a", 0.2417, 0.1255, 0.9016], ["C", "4a", 0.2404, 0.05, 0.0601], ["C", "4a", 0.4114, 0.3382, 0.612], ["C", "4a", 0.4473, 0.2579, 0.4902], ["C", "4a", 0.4807, 0.3847, 0.626], ["H", "4a", 0.109, 0.3065, 0.9818], ["H", "4a", 0.2659, 0.1937, 0.7878], ["H", "4a", 0.3037, 0.0375, 0.5864], ["H", "4a", 0.2812, 0.325, 0.6974], ["H", "4a", 0.3384, 0.2607, 0.9778], ["H", "4a", 0.3696, 0.1093, 0.8203], ["H", "4a", 0.3622, 0.0469, 0.228], ["H", "4a", 0.3875, 0.0429, 0.9775], ["H", "4a", 0.4127, 0.4087, 0.7213], ["H", "4a", 0.449, 0.4445, 0.021], ["O", "4a", 0.2164, 0.2458, 0.5021], ["O", "4a", 0.2476, 0.4746, 0.4296], ["N", "4a", 0.0936, 0.0294, 0.5351], ["N", "4a", 0.144, 0.2716, 0.9751], ["N", "4a", 0.1446, 0.0981, 0.0224], ["Br", "4a", 0.1025, 0.3878, 0.0173]], "relaxed_in": "r²SCAN+rVV10", "starting_structure": "a measured one from the Crystallography Open Database"}, "ground_state": {"method": "r²SCAN+rVV10", "program": "dft", "energy_above_hull_meV_per_atom": 182, "band_gap_eV": 2.36, "magnetic_order": "none"}, "notes_on_the_results": {"notes": ["With 2% less and more volume (steps of 0.02 in ln V), and the shape and atoms relaxed, the pressure changes by +0.37 and −0.31 GPa, which is a bulk modulus of 17.1 GPa. Each 1% of volume changes a by 0.22%, b by 0.11% and c by 0.56%, and the angles too.", "The r²SCAN+rVV10 gap changes by −11 meV when squeezed and by +8 meV when stretched, so dE/d ln V is 0.48 eV and dE/dP is −28.0 meV per GPa.", "The least direct gap changes by −4 meV when squeezed and by +3 meV when stretched, so its dE/d ln V is 0.19 eV and its dE/dP is −11.4 meV per GPa.", "A slope of under 1 eV in the volume is within the method's error, so even its sign is unsure."]}, "run_times": {"this_property": ["r²SCAN+rVV10 relaxation in a fixed cell, 7 runs (48 atoms, 120 k-points): from 35 s (1 step) to 1.9 min (4 steps) on 16 vCPUs, summing to 9.7 min.", "r²SCAN+rVV10 single point with band energies, 3 runs (48 atoms, 30 k-points): from 15 s (bands at 33 k-points) to 20 s (bands at 39 k-points) on 16 vCPUs (AMD EPYC), summing to 53 s.", "Together these used 2.8 vCPU-hours."]}}